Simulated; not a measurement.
{"formula": "BiP2O6", "space_group": "Cmcm", "property": "Bader charges", "method": {"name": "r²SCAN, with Bader's analysis of the density", "program": "our DFT code", "known_error": "In our tests on over 100 crystals, our DFT code's and VASP's mean charges of an element differed by 0.01 e in the median, and by about 0.3 e at most, in perchlorates, where our DFT code's match a calculation with all the electrons."}, "notes": ["Sites are numbered by element in the order of the structure's list, and are given only where an element's atoms differ by 0.05 e or more.", "A Bader charge is not an oxidation state: in a salt it's usually smaller, and in an alloy it also counts how the atoms share the space.", "Our own script averages the atoms' charges, and gives any maximum of the density on a bond between two like atoms of a non-metal or metalloid to those atoms.", "Electrons between the atoms, as in an electride, count as an atom's unless the density has a maximum there.", "The values leave out spin–orbit coupling."], "caution": "The crystal's structure or ground state is in some doubt; see the notes after the results.", "structure": {"cell": {"a": 11.295, "b": 9.226, "c": 5.028}, "sites": [["Bi", "4c", 0, 0.0946, 0.25], ["P", "8g", 0.201, 0.4147, 0.25], ["O", "8e", 0.354, 0, 0], ["O", "8g", 0.1478, 0.2669, 0.25], ["O", "8g", 0.1677, 0.9247, 0.25]], "relaxed_in": "r²SCAN", "starting_structure": "a calculated one from the Alexandria database"}, "values": {"mean_charges_e": {"Bi": 1.55, "P": 3.88, "O": -1.55}, "charges_of_unlike_sites_e": {"O1": -1.6, "O2": -1.51, "O3": -1.54}, "mean_basin_volumes_Å3": {"Bi": 22.1, "P": 2.9, "O": 16.3}}, "ground_state": {"method": "r²SCAN", "program": "our DFT code", "energy_above_hull_meV_per_atom": 106, "magnetic_order": "none"}, "notes_on_the_results": {"notes": ["The basins leave out 4% of the cell, where the density is under 0.001 electrons per bohr³.", "The remaining notes are on the crystal's structure and ground state.", "The ground state's bands, in r²SCAN, touch or overlap only slightly, and that functional can close a real gap."]}, "run_times": {"this_property": ["Our DFT code, r²SCAN single point with Bader charges (18 atoms, 336 k-points): 13 s on 16 vCPUs (AMD EPYC)."]}}